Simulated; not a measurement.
{"formula": "La12MgSi5", "space_group": "Immm", "property": "Bader charges", "method": {"name": "r²SCAN, with Bader's analysis of the density", "program": "our DFT code", "known_error": "In our tests on over 100 crystals, our DFT code's and VASP's mean charges of an element differed by 0.01 e in the median, and by about 0.3 e at most, in perchlorates, where our DFT code's match a calculation with all the electrons."}, "notes": ["Sites are numbered by element in the order of the structure's list, and are given only where an element's atoms differ by 0.05 e or more.", "A Bader charge is not an oxidation state: in a salt it's usually smaller, and in an alloy it also counts how the atoms share the space.", "Our own script averages the atoms' charges, and gives any maximum of the density on a bond between two like atoms of a non-metal or metalloid to those atoms.", "Electrons between the atoms, as in an electride, count as an atom's unless the density has a maximum there."], "caution": "The crystal's structure or ground state is in some doubt; see the notes after the results.", "structure": {"cell": {"a": 10.083, "b": 10.338, "c": 10.776}, "sites": [["La", "8l", 0, 0.2014, 0.2691], ["La", "8m", 0.2951, 0, 0.1808], ["La", "8n", 0.2343, 0.3236, 0], ["Mg", "2a", 0, 0, 0], ["Si", "2c", 0.5, 0.5, 0], ["Si", "4h", 0, 0.3811, 0.5], ["Si", "4j", 0.5, 0, 0.3893]], "relaxed_in": "r²SCAN", "starting_structure": "a calculated one from the Alexandria database"}, "values": {"mean_charges_e": {"La": 0.79, "Mg": -1.21, "Si": -1.66}, "charges_of_unlike_sites_e": {"La1": 0.63, "La2": 0.85, "La3": 0.89, "Si1": -2.08, "Si2": -1.53, "Si3": -1.57}, "mean_basin_volumes_Å3": {"La": 30.8, "Mg": 39.7, "Si": 30.4}}, "ground_state": {"method": "r²SCAN", "program": "our DFT code", "energy_above_hull_meV_per_atom": 45, "magnetic_order": "ferromagnetic", "kind_of_order_is_decided_in_this_method": false}, "notes_on_the_results": {"notes": ["The remaining notes are on the crystal's structure and ground state.", "The magnetic order is undecided, since the lowest states are too close to rank with confidence. DFT often gives a metal weak moments that the real one lacks, so this one's may not be real."]}, "run_times": {"this_property": ["Our DFT code, r²SCAN single point with Bader charges (18 atoms, 192 k-points, spin-polarised): 1.7 min on 16 vCPUs (AMD EPYC)."]}}